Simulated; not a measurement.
{"formula": "K2Ru(NO)(NO2)2Cl3", "space_group": "P2_1/m", "property": "elastic stiffness", "method": {"name": "r²SCAN, from the stresses under strains of about 1% with the atoms relaxed, at 0 K", "program": "dft", "known_error": "In our tests of r²SCAN on semiconductors and insulators without moments, the bulk modulus was typically 6% from the measured one (167 crystals), and the shear modulus 4%, mostly too high (57)."}, "notes": ["The constants are the independent ones, in Voigt's notation, with x along a and y in the plane of a and b.", "The first three moduli are a polycrystal's, as Hill's means of Reuss's and Voigt's bounds, and they give the sound speeds and the Debye temperature. The hydrostatic bulk modulus is a single crystal's, in the limit of zero pressure. The minimum conductivity is Cahill's estimate of what vibrations alone would carry in the same solid fully disordered, at high temperature, and isn't the crystal's.", "An elastically stable crystal can still have unstable vibrations.", "The remaining notes are on the crystal's structure and ground state.", "The gap in r²SCAN is typically 20 to 30% too narrow, by our tests."], "caution": "Some of these results are doubtful; see the notes after them.", "values": {"bulk_modulus_GPa": 16.1, "shear_modulus_GPa": 6.6, "young_modulus_GPa": 17.5, "poisson_ratio": 0.32, "elastically_stable": true, "elastic_constants_GPa": {"C11": 19.3, "C12": 15.6, "C13": 13.7, "C22": 31.8, "C23": 13.9, "C33": 21.3, "C44": 9.7, "C55": 10.5, "C66": 9.2, "C15": -4.0, "C25": -1.8, "C35": -6.2, "C46": -4.9}, "density_g_per_cm3": 2.55, "hydrostatic_bulk_modulus_GPa": 14.5, "bulk_modulus_bounds_GPa": [14.5, 17.6], "shear_modulus_bounds_GPa": [5.4, 7.8], "universal_anisotropy_index": 2.4, "bulk_over_shear_modulus": 2.43, "young_moduli_along_x_y_z_GPa": [8.5, 17.9, 9.8], "linear_compressibilities_along_x_y_z_per_TPa": [32.5, 2.53, 34.0], "longitudinal_sound_speed_km_per_s": 3.13, "transverse_sound_speed_km_per_s": 1.61, "mean_sound_speed_km_per_s": 1.81, "debye_temperature_K": 202, "minimum_lattice_thermal_conductivity_W_per_m_K": 0.5}, "structure": {"cell": {"a": 6.897, "b": 7.653, "c": 10.322, "beta": 102.59}, "sites": [["K", "2e", 0.1047, 0.25, 0.1308], ["K", "2e", 0.7152, 0.25, 0.469], ["Ru", "2e", 0.385, 0.25, 0.7642], ["N", "2e", 0.5014, 0.25, 0.9311], ["N", "4f", 0.1953, 0.0565, 0.803], ["Cl", "2e", 0.208, 0.25, 0.5441], ["Cl", "4f", 0.4, 0.5258, 0.294], ["O", "2e", 0.5629, 0.25, 0.0434], ["O", "4f", 0.1304, 0.5561, 0.7206], ["O", "4f", 0.1542, 0.0526, 0.9141]], "relaxed_in": "r²SCAN", "starting_structure": "a measured one from the Crystallography Open Database"}, "ground_state": {"method": "r²SCAN", "program": "dft", "energy_above_hull_meV_per_atom": 37, "magnetic_order": "none"}, "notes_on_the_results": {"notes": ["The crystal is so anisotropic that its polycrystal's shear modulus, and what follows from that, is only a rough guide.", "The remaining notes are on the crystal's structure and ground state.", "The crystal's relaxation began in space group P-1 with 28 atoms in the primitive cell, and ended within 0.03 Å of the higher symmetry of space group P2_1/m."]}, "run_times": {"this_property": ["r²SCAN relaxation in a fixed cell for the elastic constants, 13 runs (28 atoms, 40 k-points): from 18 s (1 step) to 47 s (10 steps) on 16 vCPUs (AMD EPYC), summing to 8.3 min."]}}